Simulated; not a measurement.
{"formula": "NaYO2", "space_group": "C2/c", "property": "electronic permittivity and Born charges", "method": {"name": "HSE06 perturbation theory, with the ions held, on the structure from r²SCAN", "program": "dft", "known_error": "In our tests of HSE06 on 19 crystals without moments, the electronic permittivity was typically 2% from the measured one, and at worst 35% too low."}, "notes": ["The indices and the reflectance, at normal incidence, hold well below the gap and above the vibrations, and the polarisability is by Clausius and Mossotti's relation. A single permittivity is a mean over directions, and the single index and the reflectance follow from the mean electronic permittivity. The principal indices are listed lowest first, and the birefringence is their spread.", "Tensors have x along a and y in the plane of a and b, and a Born tensor is that of the atom at its site's listed position, with a row for each direction of the field. An element's sites are numbered in the structure's order.", "The structure's stability wasn't tested in HSE06.", "The remaining notes are on the crystal's structure and ground state.", "The gap in r²SCAN is typically 20 to 30% too narrow, by our tests."], "values": {"electronic_permittivity": 3.28, "refractive_index": 1.81, "principal_refractive_indices": [1.759, 1.828, 1.842], "birefringence": 0.083, "reflectance_below_the_gap": 0.083, "electronic_polarisability_Å3_per_formula_unit": 5.6, "electronic_permittivity_tensor": [[3.17, 0, -0.13], [0, 3.34, 0], [-0.13, 0, 3.32]], "born_charges_e": [{"site": "Na1", "mean": 1.07, "tensor": [[1.12, 0, 0.14], [0, 1.01, 0], [0.16, 0, 1.09]]}, {"site": "Na2", "mean": 1.06, "tensor": [[1.11, 0, 0.01], [0, 0.98, 0], [0.01, 0, 1.1]]}, {"site": "Y1", "mean": 3.54, "tensor": [[3.31, 0, 0.08], [0, 3.79, 0], [0.04, 0, 3.52]]}, {"site": "Y2", "mean": 3.59, "tensor": [[3.32, 0, -0.83], [0, 3.85, 0], [-0.81, 0, 3.59]]}, {"site": "O1", "mean": -2.29, "tensor": [[-2.09, 0, 0.3], [0, -2.47, 0.01], [0.27, 0, -2.32]]}, {"site": "O2", "mean": -2.34, "tensor": [[-2.34, 0.9, 0], [0.91, -2.35, 0.02], [0.03, -0.01, -2.33]]}]}, "structure": {"cell": {"a": 6.62, "b": 13.194, "c": 5.931, "beta": 122.95}, "sites": [["Na", "4e", 0, 0.0557, 0.25], ["Na", "4e", 0, 0.8196, 0.25], ["Y", "4e", 0, 0.3068, 0.25], ["Y", "4e", 0, 0.5673, 0.25], ["O", "8f", 0.2072, 0.4366, 0.2082], ["O", "8f", 0.2294, 0.3119, 0.7096]], "relaxed_in": "r²SCAN", "starting_structure": "a measured one from the Crystallography Open Database"}, "ground_state": {"method": "r²SCAN", "program": "dft", "energy_above_hull_meV_per_atom": 0, "magnetic_order": "none"}, "run_times": {"this_property": ["HSE06 single point (16 atoms, 16 k-points): 12 s on 16 vCPUs (AMD EPYC).", "HSE06 DFPT permittivity and Born charges with their ground state (16 atoms, 16 k-points, further k-points of its own for the field's response): 40 s on 16 vCPUs (AMD EPYC).", "Together these used 14 vCPU-minutes."]}}